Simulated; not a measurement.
{"formula": "Na2Pb2USe6", "space_group": "C2/m", "property": "Bader charges", "method": {"name": "r²SCAN+rVV10, with Bader's analysis of the density", "program": "our DFT code", "known_error": "In our tests on over 100 crystals, our DFT code's and VASP's mean charges of an element differed by 0.01 e in the median, and by about 0.3 e at most, in perchlorates, where our DFT code's match a calculation with all the electrons."}, "notes": ["A Bader charge is not an oxidation state: in a salt it's usually smaller, and in an alloy it also counts how the atoms share the space.", "Our own script averages the atoms' charges, and gives any maximum of the density on a bond between two like atoms of a non-metal or metalloid to those atoms.", "The values leave out spin–orbit coupling.", "The remaining notes are on the crystal's structure and ground state.", "Without spin–orbit coupling, the gap in r²SCAN+rVV10 of a compound of Pb, Bi or Po can be far wider than the real one, as it is in PbTe and Bi₂Te₃.", "With spin–orbit coupling a gap in r²SCAN+rVV10 is usually too narrow, so it needn't be nearer the real one than the gap without."], "values": {"mean_charges_e": {"Na": 0.86, "Pb": 0.96, "U": 1.99, "Se": -0.94}, "mean_basin_volumes_Å3": {"Na": 9.8, "Pb": 25.5, "U": 18.9, "Se": 36.8}}, "structure": {"cell": {"a": 7.479, "b": 12.536, "c": 7.124, "beta": 110.88}, "sites": [["Na", "4g", 0, 0.1788, 0], ["Pb", "4h", 0, 0.3323, 0.5], ["U", "2c", 0, 0, 0.5], ["Se", "4i", 0.2112, 0, 0.266], ["Se", "8j", 0.2325, 0.1515, 0.7379]], "relaxed_in": "r²SCAN+rVV10", "starting_structure": "a calculated one from the Alexandria database"}, "ground_state": {"method": "r²SCAN+rVV10", "program": "our DFT code", "energy_above_hull_meV_per_atom": 64, "magnetic_order": "none"}, "run_times": {"this_property": ["Our DFT code, r²SCAN+rVV10 single point with Bader charges (11 atoms, 120 k-points): 17 s on 16 vCPUs (Intel Xeon)."]}}